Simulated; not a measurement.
{"formula": "AlSnAsO6", "space_group": "P-31c", "property": "orbital make-up of the electronic states", "method": {"name": "r²SCAN, with Löwdin's projections of the states", "program": "our DFT code", "known_error": "In our tests on 61 crystals, our DFT code and VASP agreed within 0.05 eV on a centre and 1 point on a share nine times in ten, but another choice of orbitals often changes a share by 10 to 60% of itself, and typically moves a centre by 0.1 eV, or by 0.3 for an early metal's d and 0.7 for a metal's p."}, "notes": ["Our DFT code projects the states on free atoms' orbitals, made orthogonal by Löwdin's method, and our own script averages over energy, so counts and shares are approximate.", "A shell's centre is the mean energy of the middle 80% of its filled states, over all its element's atoms, and its marks are the means around their 10% and 90% points. Its count includes its share of the bonds, so a formally empty shell has one too.", "What a shell has below the lowest energy that is counted, as in the 2s bands of N, O and F, is left out, so its count can be short.", "Energies are from the valence-band top, and states are counted down to −12 eV, or −17 for Sn 5s and As 4s. A shell may have gaps between its marks, so its centre is a mean and needn't be a level. Weight in a distant band can pull a mark far out, and the centre too.", "The shares of the highest filled and the lowest empty state are means over any states that are degenerate with them. Those within 0.3 eV can differ, since a flatter band nearby can outweigh that state.", "The rest of the states lies in shells that aren't named, such as most elements' outer s, or in no orbital, as between the atoms.", "These states are calculated without spin–orbit coupling, which would split Sn 5p.", "The remaining notes are on the crystal's structure and ground state.", "The gap in r²SCAN is typically 20 to 30% too narrow, by our tests."], "values": {"filled_shells": {"Al 3p": {"electrons_per_atom": 0.6, "centre_eV": -3.86, "lower_mark_eV": -6.1, "upper_mark_eV": -2.0}, "Sn 5s": {"electrons_per_atom": 0.7, "centre_eV": -6.94, "lower_mark_eV": -9.2, "upper_mark_eV": -3.8}, "Sn 5p": {"electrons_per_atom": 0.9, "centre_eV": -4.5, "lower_mark_eV": -7.5, "upper_mark_eV": -2.5}, "As 4s": {"electrons_per_atom": 0.6, "centre_eV": -9.48, "lower_mark_eV": -10.1, "upper_mark_eV": -7.0}, "As 4p": {"electrons_per_atom": 1.2, "centre_eV": -5.48, "lower_mark_eV": -7.0, "upper_mark_eV": -3.4}, "O 2p": {"electrons_per_atom": 5.0, "centre_eV": -2.78, "lower_mark_eV": -6.5, "upper_mark_eV": -0.5}}, "shares_within_0.3_eV_of_the_valence_band_top_percent": {"O 2p": 98, "the rest": 1}, "shares_within_0.3_eV_of_the_conduction_band_bottom_percent": {"Sn 5s": 34, "O 2p": 19, "As 4s": 15, "Sn 5p": 1, "the rest": 31}, "shares_of_the_highest_filled_state_percent": {"O 2p": 99, "the rest": 1}, "shares_of_the_lowest_empty_state_percent": {"Sn 5s": 35, "As 4s": 16, "O 2p": 15, "the rest": 34}}, "structure": {"cell": {"a": 4.817, "c": 8.808}, "sites": [["Al", "2c", "1/3", "2/3", 0.25], ["Sn", "2b", 0, 0, 0], ["As", "2d", "2/3", "1/3", 0.25], ["O", "12i", 0.0083, 0.3596, 0.6356]], "relaxed_in": "r²SCAN", "starting_structure": "a calculated one from the Alexandria database"}, "ground_state": {"method": "r²SCAN", "program": "our DFT code", "energy_above_hull_meV_per_atom": 11, "magnetic_order": "none"}, "run_times": {"this_property": ["Our DFT code, r²SCAN single point with density of states (18 atoms, 108 k-points, 1,183-point k-mesh for the density of states): 15 s on 16 vCPUs (AMD EPYC)."]}}